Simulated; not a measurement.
{"formula": "CePdSn", "space_group": "P-62m", "property": "a calculation that gave no result", "of": {"calculation": "magnetocrystalline anisotropy", "settings": {"functional": "r2SCAN", "self-consistent": false}}, "method": {"name": "magnetocrystalline anisotropy, for the crystal as relaxed in r²SCAN", "program": "dft"}, "notes": ["The remaining notes are on the crystal's structure and ground state.", "r²SCAN leaves the 4f electron of trivalent Ce at the Fermi level, which can make an insulator a metal. A partly filled 4f shell has several states in r²SCAN, and a calculation can end in one that is up to 0.1 eV per atom above the lowest.", "r²SCAN can give a metal moments that are too large, or that the real one lacks, and can choose the wrong order."], "caution": "The crystal's structure or ground state is in some doubt; see the notes after the results.", "structure": {"cell": {"a": 7.616, "c": 4.185}, "sites": [["Ce", "3f", 0.4157, 0, 0], ["Pd", "1a", 0, 0, 0], ["Pd", "2d", "1/3", "2/3", 0.5], ["Sn", "3g", 0.7512, 0, 0.5]], "relaxed_in": "r²SCAN", "starting_structure": "a calculated one from the Materials Project"}, "ground_state": {"method": "r²SCAN", "program": "dft", "energy_above_hull_meV_per_atom": 0, "magnetic_order": "antiferromagnetic", "kind_of_order_is_decided_in_this_method": false}, "notes_on_the_results": {"notes": ["The anisotropy is not settled, since the spins' response to spin–orbit coupling could not be solved.", "The remaining notes are on the crystal's structure and ground state.", "The magnetic order is undecided, since the lowest states are too close to rank with confidence.", "Spin–orbit coupling takes the ground state's density of states at the Fermi level from 0.31 to 0.39 per eV per atom."]}, "run_times": {"this_calculation": ["r²SCAN single point with force-theorem magnetic anisotropy, stopped by an error (18 atoms, 5×5×5 k-mesh, spin-polarised): 2.4 min on 16 vCPUs (AMD EPYC)."]}}